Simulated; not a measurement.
{"formula": "Ca3PdSn3", "space_group": "C2/m", "property": "Mössbauer parameters", "of": {"nucleus": "119Sn"}, "method": {"name": "r²SCAN", "program": "dft", "known_error": "In our tests its isomer shifts missed 27 measured ones by 0.12 mm/s on average, and its splittings were typically a quarter off, and too large for tin(II)."}, "notes": ["The parameters are for atoms at rest. Velocities are for the γ ray of 23.87 keV. The splitting has the sign of eQVzz, for the excited level's tabulated quadrupole moment Q of −132 mb (Stone, IAEA, INDC(NDS)-0833, 2021). A site's number counts its element's sites in the structure's order.", "The isomer shift is against CaSnO₃ or SnO₂, from the density at the nucleus by a straight line that is fitted to the measured shifts of 27 sites. How well it ranks similar crystals hasn't been tested.", "Spin–orbit coupling is left out, which can move the gradients at and beside Sn. In our tests it moved some heavy elements' by next to nothing, and Bi's in Bi₂Se₃ by over half.", "Where the asymmetry is near 1, the signs and Vzz's axis say little."], "structure": {"cell": {"a": 11.242, "b": 4.692, "c": 15.227, "beta": 109.42}, "sites": [["Ca", "4i", 0.0318, 0, 0.3849], ["Ca", "4i", 0.0968, 0, 0.9192], ["Ca", "4i", 0.2398, 0, 0.2349], ["Pd", "4i", 0.2548, 0, 0.6055], ["Sn", "4i", 0.3567, 0, 0.4593], ["Sn", "4i", 0.3829, 0, 0.9224], ["Sn", "4i", 0.4672, 0, 0.761]], "relaxed_in": "r²SCAN", "starting_structure": "a calculated one from the Alexandria database"}, "values": {"sites": {"Sn1": {"isomer_shift_mm_per_s": 1.92, "quadrupole_splitting_mm_per_s": -1.33, "Vzz_1e21_V_per_m2": 14.3, "asymmetry": 0.87, "Vzz_axis": "at 75° to its shortest bond (to Pd)"}, "Sn2": {"isomer_shift_mm_per_s": 1.97, "quadrupole_splitting_mm_per_s": -1.27, "Vzz_1e21_V_per_m2": 13.7, "asymmetry": 0.88, "Vzz_axis": "at 28° to its shortest bond (to Sn)"}, "Sn3": {"isomer_shift_mm_per_s": 1.92, "quadrupole_splitting_mm_per_s": -1.4, "Vzz_1e21_V_per_m2": 16.9, "asymmetry": 0.09, "Vzz_axis": "towards a neighbouring Sn"}}, "mean_isomer_shift_mm_per_s": 1.94}, "ground_state": {"method": "r²SCAN", "program": "dft", "energy_above_hull_meV_per_atom": 0, "magnetic_order": "none"}, "notes_on_the_results": {"notes": ["By Löwdin's projections, Sn1's valence shell holds 1.44 s and 3.00 p electrons, of which the p orbital along the axis of Vzz holds 0.88 electrons, and the two across it 1.06 each on average; Sn2's valence shell holds 1.42 s and 3.19 p electrons, of which the p orbital along the axis of Vzz holds 0.87 electrons, and the two across it 1.16 each on average; Sn3's valence shell holds 1.43 s and 3.28 p electrons, of which the p orbital along the axis of Vzz holds 0.88 electrons, and the two across it 1.20 each on average. These counts move charge from anions to cations, so they compare only between sites with like neighbours, and to about 0.03 electron. In our tests such counts followed large changes of a gradient, but not always those of about 10%. In a few test crystals an s electron was worth about +3.6 mm/s of shift, and a p electron −0.4."]}, "run_times": {"this_property": ["r²SCAN single point with electric field gradients, 2 runs (14 atoms): 21 s (540 k-points) and 24 s (288 k-points) on 16 vCPUs (AMD EPYC).", "r²SCAN single point (14 atoms, 288 k-points): 26 s on 16 vCPUs (AMD EPYC).", "Together these used 19 vCPU-minutes."]}}